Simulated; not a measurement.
{"formula": "Y2Pt6GaB", "space_group": "R-3m", "property": "Bader charges", "method": {"name": "r²SCAN, with Bader's analysis of the density", "program": "our DFT code", "known_error": "In our tests on over 100 crystals, our DFT code's and VASP's mean charges of an element differed by 0.01 e in the median, and by about 0.3 e at most, in perchlorates, where our DFT code's match a calculation with all the electrons."}, "notes": ["A Bader charge is not an oxidation state: in a salt it's usually smaller, and in an alloy it also counts how the atoms share the space.", "Our own script averages the atoms' charges, and gives any maximum of the density on a bond between two like atoms of a non-metal or metalloid to those atoms.", "Electrons between the atoms, as in an electride, count as an atom's unless the density has a maximum there.", "The values leave out spin–orbit coupling."], "structure": {"cell": {"a": 5.608, "c": 19.278}, "sites": [["Y", "6c", 0, 0, 0.2897], ["Pt", "18h", 0.1622, 0.8378, 0.1011], ["Ga", "3a", 0, 0, 0], ["B", "3b", 0, 0, 0.5]], "relaxed_in": "r²SCAN", "starting_structure": "a calculated one from the Alexandria database"}, "values": {"mean_charges_e": {"Y": 1.88, "Pt": -0.79, "Ga": 0.63, "B": 0.36}, "mean_basin_volumes_Å3": {"Y": 14.8, "Pt": 21.4, "Ga": 11.7, "B": 5.2}}, "ground_state": {"method": "r²SCAN", "program": "our DFT code", "energy_above_hull_meV_per_atom": 27, "magnetic_order": "none"}, "repeats": [{"of": "Bader's analysis", "report": ["The program critic2 divided VASP's r²SCAN density of our DFT code's structure among the atoms by Bader's method.", "Bader charges, in e, as each element's mean: Y +1.87, Pt −0.80, Ga +0.66 and B +0.38."]}], "run_times": {"this_property": ["Our DFT code, r²SCAN single point with Bader charges (10 atoms, 675 k-points): 65 s on 4 vCPUs (Intel Xeon)."]}}